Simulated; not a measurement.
{"formula": "BaIrSbO6", "space_group": "P312", "property": "a calculation that gave no result", "of": {"calculation": "magnetocrystalline anisotropy", "settings": {"functional": "r2SCAN", "self-consistent": false}}, "method": {"name": "magnetocrystalline anisotropy, for the crystal as relaxed in r²SCAN", "program": "dft"}, "notes": ["The remaining notes are on the crystal's structure and ground state.", "The ground state's two gaps alone don't show whether spin–orbit coupling has inverted the bands.", "With spin–orbit coupling a gap in r²SCAN is usually too narrow, unless the bands are inverted, so it needn't be nearer the real one than the gap without.", "The magnetic orders were compared without spin–orbit coupling, which is strong on Ir, and can change which is lowest.", "r²SCAN can choose the wrong magnetic order, or give one to a crystal that really has none."], "caution": "The crystal's structure or ground state is in some doubt; see the notes after the results.", "structure": {"cell": {"a": 5.304, "c": 5.761}, "sites": [["Ba", "1a", 0, 0, 0], ["Ir", "1d", "1/3", "2/3", 0.5], ["Sb", "1f", "2/3", "1/3", 0.5], ["O", "6l", 0.0047, 0.3886, 0.3073]], "relaxed_in": "r²SCAN", "starting_structure": "a calculated one from the Alexandria database"}, "ground_state": {"method": "r²SCAN", "program": "dft", "energy_above_hull_meV_per_atom": 39, "magnetic_order": "antiferromagnetic"}, "notes_on_the_results": {"notes": ["The anisotropy is not settled, since the spins' response to spin–orbit coupling could not be solved in second variation. Self-consistent runs, which don't need that response, weren't made.", "The remaining notes are on the crystal's structure and ground state.", "Without a U, the gap in r²SCAN of a compound with moments on an open d shell can be several times too narrow.", "By the formula's charges, its Ir has four 5d electrons, and in an octahedron spin–orbit coupling usually leaves such an ion with no moment (J = 0). So the real crystal may well have no moments on Ir, and no order of them. In our tests K₂OsBr₆ and Ba₂YIrO₆ kept their moments even with the coupling, though both are really non-magnetic (Warzanowski et al., doi:10.1103/PhysRevB.108.125120, 2023; and Hammerath et al., arXiv:1707.06027, 2017)."]}, "run_times": {"this_calculation": ["r²SCAN single point with force-theorem magnetic anisotropy, stopped by an error (18 atoms, 75 k-points, spin-polarised): 37 s on 16 vCPUs (AMD EPYC).", "r²SCAN single point (18 atoms, 75 k-points, spin-polarised): 43 s on 4 vCPUs (AMD EPYC).", "pymatgen, Ewald sums of magnetic dipoles: 1 s on 4 vCPUs (Intel Xeon).", "Together these used 13 vCPU-minutes."]}}